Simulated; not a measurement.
{"formula": "HfRhZn3", "space_group": "P2_1/m", "property": "Bader charges", "method": {"name": "r²SCAN, with Bader's analysis of the density", "program": "our DFT code", "known_error": "In our tests on over 100 crystals, our DFT code's and VASP's mean charges of an element differed by 0.01 e in the median, and by about 0.3 e at most, in perchlorates, where our DFT code's match a calculation with all the electrons."}, "notes": ["Sites are numbered by element in the order of the structure's list, and are given only where an element's atoms differ by 0.05 e or more.", "A Bader charge is not an oxidation state: in a salt it's usually smaller, and in an alloy it also counts how the atoms share the space.", "Our own script averages the atoms' charges, and gives any maximum of the density on a bond between two like atoms of a non-metal or metalloid to those atoms.", "Electrons between the atoms, as in an electride, count as an atom's unless the density has a maximum there.", "The values leave out spin–orbit coupling."], "structure": {"cell": {"a": 5.162, "b": 5.066, "c": 5.885, "beta": 91.76}, "sites": [["Hf", "2e", 0.1399, 0.25, 0.1889], ["Rh", "2e", 0.9142, 0.25, 0.6332], ["Zn", "2e", 0.6289, 0.25, 0.9656], ["Zn", "4f", 0.3493, 0.0068, 0.6679]], "relaxed_in": "r²SCAN", "starting_structure": "a calculated one from the Alexandria database"}, "values": {"mean_charges_e": {"Hf": 1.65, "Rh": -1.15, "Zn": -0.17}, "charges_of_unlike_sites_e": {"Zn1": -0.45, "Zn2": -0.03}, "mean_basin_volumes_Å3": {"Hf": 14.8, "Rh": 19.7, "Zn": 14.2}}, "ground_state": {"method": "r²SCAN", "program": "our DFT code", "energy_above_hull_meV_per_atom": 70, "magnetic_order": "none"}, "run_times": {"this_property": ["Our DFT code, r²SCAN single point with Bader charges (10 atoms, 560 k-points): 21 s on 16 vCPUs (Intel Xeon)."]}}